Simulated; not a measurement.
{"formula": "KNaTeO3·3H2O", "space_group": "P31c", "property": "effective masses", "method": {"name": "r²SCAN without spin–orbit coupling or phonons, as the bare bands' conductivity masses, averaged over each edge's carriers at 300 K", "program": "The DFT code and BoltzTraP2 26.3.1", "known_error": "We have no test on bands as narrow as its holes', whose masses depend strongly on the functional, and whose real carriers often hop as small polarons, while in our tests the electrons' masses of 12 semiconductors were 8% off HSE06's."}, "notes": ["A carrier's mass is the harmonic mean over directions.", "The distance to the next band is the least at one k-point, among the states within 0.1 eV of the edge.", "Spin–orbit coupling on its heavy atoms can change the masses markedly.", "Coordinates of k are in the reciprocal axes of the conventional cell.", "The remaining notes are on the crystal's structure and ground state.", "The gap in r²SCAN is typically 20 to 30% too narrow, by our tests."], "structure": {"cell": {"a": 6.518, "c": 8.863}, "sites": [["K", "2b", "1/3", "2/3", 0], ["Na", "2b", "1/3", "2/3", 0.4283], ["H", "6c", 0.0232, 0.4319, 0.707], ["H", "6c", 0.0565, 0.6829, 0.6971], ["Te", "2a", 0, 0, 0.4694], ["O", "6c", 0.0049, 0.5491, 0.2648], ["O", "6c", 0.0937, 0.2888, 0.5657]], "relaxed_in": "r²SCAN", "starting_structure": "a measured one from the Crystallography Open Database"}, "values": {"electron_mass_mₑ": 1.5, "electron_masses_by_direction_mₑ": {"in the ab plane": 1.9, "along c": 1.1}, "electron_density_of_states_mass_mₑ": 3.0, "effective_density_of_conduction_states_at_300_K_per_cm3": 1.3e+20, "conduction_bottom_at": "M", "distance_to_the_next_conduction_band_eV": 0.22, "hole_mass_mₑ": 4.1, "hole_masses_by_direction_mₑ": {"in the ab plane": 32, "along c": 1.5}, "hole_density_of_states_mass_mₑ": 9.6, "effective_density_of_valence_states_at_300_K_per_cm3": 7.4e+20, "valence_top_at": "near k = (0.64, −0.32, 0.08)", "distance_to_the_next_valence_band_eV": 0.39}, "ground_state": {"method": "r²SCAN", "program": "dft", "energy_above_hull_meV_per_atom": 0, "magnetic_order": "none"}, "run_times": {"this_property": ["r²SCAN single point with band energies, 5 runs (30 atoms, 24 k-points): from 10 s (bands at 32 k-points) to 68 s (bands at 320 k-points) on 16 vCPUs (AMD EPYC), summing to 3.2 min.", "r²SCAN single point with band energies (30 atoms, 24 k-points, bands at 1 k-point): 11 s on 4 vCPUs (AMD EPYC).", "BoltzTraP2, band interpolation and Boltzmann transport (30 atoms, 4 bands, 432 irreducible k-points): 6 s on 4 vCPUs (AMD EPYC).", "Together these used 52 vCPU-minutes."]}}